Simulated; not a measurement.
{"formula": "UOSeBr", "space_group": "R3m", "property": "a calculation that gave no result", "of": {"calculation": "a calculation of field gradients", "settings": {"element": "Br", "spin_orbit": false}}, "method": {"name": "a calculation of field gradients, for the crystal as relaxed in r²SCAN+rVV10", "program": "dft"}, "notes": ["The remaining notes are on the crystal's structure and ground state.", "A partly filled 5f shell has several states in r²SCAN, and a calculation can end in one that is up to 0.1 eV per atom above the lowest, with another gap and another ranking of the magnetic orders.", "The ground state's moments on uranium are the spins alone, without the orbital moments that spin–orbit coupling brings. The real moments on uranium, and their order, may be quite different, or they may vanish.", "r²SCAN puts the filled 5f levels of uranium too high and the empty ones too low, so the real gap may be much wider than r²SCAN's, as it was by 1.5 to 2 eV in our tests of three dioxides.", "The ground state's two gaps alone don't show whether spin–orbit coupling has inverted the bands.", "With spin–orbit coupling a gap in r²SCAN+rVV10 is usually too narrow, unless the bands are inverted, so it needn't be nearer the real one than the gap without.", "r²SCAN+rVV10 can choose the wrong magnetic order, or give one to a crystal that really has none."], "caution": "The crystal's structure or ground state is in some doubt; see the notes after the results.", "structure": {"cell": {"a": 3.821, "c": 21.134}, "sites": [["U", "3a", 0, 0, 0], ["O", "3a", 0, 0, 0.3243], ["Se", "3a", 0, 0, 0.7529], ["Br", "3a", 0, 0, 0.5633]], "relaxed_in": "r²SCAN+rVV10", "starting_structure": "a calculated one from the Alexandria database"}, "ground_state": {"method": "r²SCAN+rVV10", "program": "dft", "energy_above_hull_meV_per_atom": 100, "magnetic_order": "ferromagnetic", "kind_of_order_is_decided_in_this_method": false}, "notes_on_the_results": {"notes": ["The electrons settled in another state when they were calculated again.", "The remaining notes are on the crystal's structure and ground state.", "The gap depends on the magnetic order: on the k-points of the final runs in r²SCAN+rVV10, an order with opposed spins at +1.9 meV per U has a gap about 0.3 eV wider than the given order's."]}, "run_times": {"this_calculation": ["r²SCAN+rVV10 single point with electric field gradients, 3 runs (16 atoms, 128 k-points, spin-polarised): 68 to 76 s each on 16 vCPUs (AMD EPYC), summing to 3.6 min."]}}